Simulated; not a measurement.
{"material": "amorphous Ge₀.₉Tb₀.₁O₁.₉₅ on GaN", "family": "amorphous insulators on GaN and silicon carbide", "design": {"channel": "GaN", "host": "Ge", "guest": "Tb", "share": 0.1, "nitrogen": 0}, "what": "one periodic stack of amorphous Ge₀.₉Tb₀.₁O₁.₉₅ and GaN(0001), with two interfaces", "formula": "Ga120Tb4Ge36H18N120O87", "method": "Quenched from the melt with the learned potential PET-MAD, and partly relaxed in r²SCAN (our DFT code) with the channel's inner planes held. The barriers use this stack's line-up, HSE06 edges for the channel, and dielectric-dependent PBE0 edges for the vibrating glass. The channel is two mirrored halves, whose backs are capped with hydrogen and face each other across a gap.", "check_against_measurements": {"summary": "Barriers for holes were compared with 18 photoemission values from three groups, mostly of simple oxides on GaN. A change of insulator within one group's values was 0.63 eV off, against 1.03 eV for predicting no change, but among the metal oxides alone it was hardly better than predicting no change. Barriers for electrons failed the same check (1.6 eV off, no better than no change), and oxynitrides, the interface's own dipole and the other properties are unchecked.", "properties": {"barrier for holes": {"bar": "missed, with an error in a change of 0.63 eV, where 0.5 was allowed and predicting no change gives 1.03", "least_change_taken_as_resolved": "0.65 eV"}}, "failed": {"barrier for electrons": "an error in a change of 1.63 eV, against a bar of 0.50 and 1.60 for predicting no change"}}, "known_limit": "Against 12 measured cases on GaN and SiC, ten of this method's conduction edges were within about 0.8 eV, as often high as low. MgO's was about 3 eV too low, and that of an oxide of Al and Ti 1.5 eV too high. So a change in the barrier for electrons between insulators was no better than predicting none. Where our DFT code holds a lanthanide's 4f shell in the core, it uses pslibrary's PAW files with an added f projector. That projector was set by agreement with VASP, so a repeat in VASP isn't wholly independent.", "caveats": ["The learned potential treated Tb as Y. DFT has Tb with its 4f shell in the core, so the edges leave out any 4f levels.", "By our own rule, a cell is partly crystallised if its cations' strongest Bragg peak is over half a perfect crystal's. Glassy ones have 0.15 to 0.4 of it, and some lie between.", "The hybrid's gaps of these glasses can miss those of real films by about 2 eV either way. Silica's is 9.9 eV against a measured 8.9 (Afanas'ev and Stesmans, 2000), and MgO's barriers on GaN are 2.3 eV for holes and 0.1 for electrons, against a measured 1.2 and 2.8 (Supardan and colleagues, 2019)."], "quench_ps": 14.1, "partly_crystallised": false, "strongest_bragg_peak_of_the_cations": 0.228, "barriers_ev": {"electrons": 0.636, "holes": 2.681}, "r2scan_gap_at_one_k_point_ev": 1.642, "largest_force_left_ev_angstrom": 0.091, "structure_from_learned_potential": {"lattice_angstrom": [[9.567, 5.524, 0.0], [-9.567, 5.524, 0.0], [0.0, 0.0, 48.116]], "sites_fractional": [["Ga", 0.9897, 0.4958, 0.5831], ["Ga", 0.1668, 0.8346, 0.5818], ["Ga", 0.0077, 0.0043, 0.5805], ["Ga", 0.1684, 0.3473, 0.5849], ["Ga", 0.3379, 0.6708, 0.5824], ["Ga", 0.3363, 0.1739, 0.5811], ["Ga", 0.5012, 0.5061, 0.582], ["Ga", 0.6718, 0.8372, 0.5839], ["Ga", 0.4956, 0.998, 0.5844], ["Ga", 0.6598, 0.3301, 0.5847], ["Ga", 0.8313, 0.6667, 0.581], ["Ga", 0.8358, 0.1681, 0.5826], ["N", 0.1625, 0.6641, 0.5708], ["N", 0.3328, 0.0021, 0.569], ["N", 0.1692, 0.1777, 0.5703], ["N", 0.3342, 0.5045, 0.5689], ["N", 0.5074, 0.8402, 0.5695], ["N", 0.5031, 0.3404, 0.5691], ["N", 0.6695, 0.6726, 0.5688], ["N", 0.8395, 0.0039, 0.5694], ["N", 0.6652, 0.1647, 0.571], ["N", 0.8256, 0.495, 0.5694], ["N", 0.0021, 0.8354, 0.5689], ["N", 0.9989, 0.3344, 0.5694], ["Ga", 0.1659, 0.6657, 0.5296], ["Ga", 0.3339, 0.0002, 0.5289], ["Ga", 0.1673, 0.1694, 0.5293], ["Ga", 0.3331, 0.5002, 0.529], ["Ga", 0.5018, 0.8349, 0.5294], ["Ga", 0.5016, 0.335, 0.529], ["Ga", 0.6669, 0.6678, 0.5288], ["Ga", 0.8334, 0.0003, 0.5291], ["Ga", 0.6662, 0.1662, 0.53], ["Ga", 0.8319, 0.4983, 0.5292], ["Ga", 0.0004, 0.8334, 0.5286], ["Ga", 0.0003, 0.3333, 0.5293], ["N", 0.0, 0.5, 0.5158], ["N", 0.1667, 0.8333, 0.5158], ["N", 0.0, 0.0, 0.5158], ["N", 0.1667, 0.3333, 0.5158], ["N", 0.3333, 0.6667, 0.5158], ["N", 0.3333, 0.1667, 0.5158], ["N", 0.5, 0.5, 0.5158], ["N", 0.6667, 0.8333, 0.5158], ["N", 0.5, 0.0, 0.5158], ["N", 0.6667, 0.3333, 0.5158], ["N", 0.8333, 0.6667, 0.5158], ["N", 0.8333, 0.1667, 0.5158], ["Ga", 0.0, 0.5, 0.4752], ["Ga", 0.1667, 0.8333, 0.4752], ["Ga", 0.0, 0.0, 0.4752], ["Ga", 0.1667, 0.3333, 0.4752], ["Ga", 0.3333, 0.6667, 0.4752], ["Ga", 0.3333, 0.1667, 0.4752], ["Ga", 0.5, 0.5, 0.4752], ["Ga", 0.6667, 0.8333, 0.4752], ["Ga", 0.5, 0.0, 0.4752], ["Ga", 0.6667, 0.3333, 0.4752], ["Ga", 0.8333, 0.6667, 0.4752], ["Ga", 0.8333, 0.1667, 0.4752], ["N", 0.1667, 0.6667, 0.4619], ["N", 0.3333, 1.0, 0.4619], ["N", 0.1667, 0.1667, 0.4619], ["N", 0.3333, 0.5, 0.4619], ["N", 0.5, 0.8333, 0.4619], ["N", 0.5, 0.3333, 0.4619], ["N", 0.6667, 0.6667, 0.4619], ["N", 0.8333, 1.0, 0.4619], ["N", 0.6667, 0.1667, 0.4619], ["N", 0.8333, 0.5, 0.4619], ["N", 0.0, 0.8333, 0.4619], ["N", 1.0, 0.3333, 0.4619], ["Ga", 0.1667, 0.6667, 0.4212], ["Ga", 0.3333, 1.0, 0.4212], ["Ga", 0.1667, 0.1667, 0.4212], ["Ga", 0.3333, 0.5, 0.4212], ["Ga", 0.5, 0.8333, 0.4212], ["Ga", 0.5, 0.3333, 0.4212], ["Ga", 0.6667, 0.6667, 0.4212], ["Ga", 0.8333, 1.0, 0.4212], ["Ga", 0.6667, 0.1667, 0.4212], ["Ga", 0.8333, 0.5, 0.4212], ["Ga", 0.0, 0.8333, 0.4212], ["Ga", 1.0, 0.3333, 0.4212], ["N", 0.0, 0.5, 0.4079], ["N", 0.1667, 0.8333, 0.4079], ["N", 0.0, 0.0, 0.4079], ["N", 0.1667, 0.3333, 0.4079], ["N", 0.3333, 0.6667, 0.4079], ["N", 0.3333, 0.1667, 0.4079], ["N", 0.5, 0.5, 0.4079], ["N", 0.6667, 0.8333, 0.4079], ["N", 0.5, 0.0, 0.4079], ["N", 0.6667, 0.3333, 0.4079], ["N", 0.8333, 0.6667, 0.4079], ["N", 0.8333, 0.1667, 0.4079], ["Ga", 0.0, 0.5, 0.3672], ["Ga", 0.1667, 0.8333, 0.3672], ["Ga", 0.0, 0.0, 0.3672], ["Ga", 0.1667, 0.3333, 0.3672], ["Ga", 0.3333, 0.6667, 0.3672], ["Ga", 0.3333, 0.1667, 0.3672], ["Ga", 0.5, 0.5, 0.3672], ["Ga", 0.6667, 0.8333, 0.3672], ["Ga", 0.5, 0.0, 0.3672], ["Ga", 0.6667, 0.3333, 0.3672], ["Ga", 0.8333, 0.6667, 0.3672], ["Ga", 0.8333, 0.1667, 0.3672], ["N", 0.1667, 0.6667, 0.3539], ["N", 0.3333, 1.0, 0.3539], ["N", 0.1667, 0.1667, 0.3539], ["N", 0.3333, 0.5, 0.3539], ["N", 0.5, 0.8333, 0.3539], ["N", 0.5, 0.3333, 0.3539], ["N", 0.6667, 0.6667, 0.3539], ["N", 0.8333, 1.0, 0.3539], ["N", 0.6667, 0.1667, 0.3539], ["N", 0.8333, 0.5, 0.3539], ["N", 0.0, 0.8333, 0.3539], ["N", 1.0, 0.3333, 0.3539], ["H", 0.3333, 1.0, 0.3327], ["H", 0.1667, 0.1667, 0.3327], ["H", 0.3333, 0.5, 0.3327], ["H", 0.5, 0.8333, 0.3327], ["H", 0.6667, 0.6667, 0.3327], ["H", 0.6667, 0.1667, 0.3327], ["H", 0.8333, 0.5, 0.3327], ["H", 0.0, 0.8333, 0.3327], ["H", 1.0, 0.3333, 0.3327], ["Ga", 0.0035, 0.496, 0.0], ["Ga", 0.1629, 0.8289, 0.9996], ["Ga", 0.9968, 0.9991, 0.9986], ["Ga", 0.1652, 0.3301, 0.998], ["Ga", 0.3298, 0.6677, 0.0017], ["Ga", 0.3313, 0.161, 0.9998], ["Ga", 0.4975, 0.4986, 0.9995], ["Ga", 0.6654, 0.8336, 0.9994], ["Ga", 0.5025, 0.9953, 0.9971], ["Ga", 0.6663, 0.3312, 0.0064], ["Ga", 0.835, 0.6658, 0.9984], ["Ga", 0.8356, 0.1655, 0.0004], ["N", 0.1634, 0.6655, 0.0147], ["N", 0.3347, 0.9954, 0.0117], ["N", 0.1656, 0.1633, 0.013], ["N", 0.3315, 0.4988, 0.0131], ["N", 0.4991, 0.8318, 0.014], ["N", 0.4994, 0.3332, 0.0136], ["N", 0.6663, 0.6639, 0.0119], ["N", 0.8318, 0.9966, 0.0138], ["N", 0.6655, 0.1642, 0.0135], ["N", 0.835, 0.498, 0.0131], ["N", 0.9985, 0.8325, 0.013], ["N", 0.0018, 0.3295, 0.0137], ["Ga", 0.1665, 0.6669, 0.0543], ["Ga", 0.3339, 0.9989, 0.0528], ["Ga", 0.1658, 0.1661, 0.0532], ["Ga", 0.3324, 0.4994, 0.0535], ["Ga", 0.5003, 0.8335, 0.0538], ["Ga", 0.4985, 0.3335, 0.0545], ["Ga", 0.6669, 0.6667, 0.053], ["Ga", 0.8336, 0.9991, 0.0537], ["Ga", 0.6663, 0.1642, 0.0543], ["Ga", 0.8356, 0.5017, 0.0542], ["Ga", 0.0001, 0.8339, 0.0533], ["Ga", 0.0009, 0.3327, 0.0537], ["N", 0.0, 0.5, 0.0673], ["N", 0.1667, 0.8333, 0.0673], ["N", 0.0, 0.0, 0.0673], ["N", 0.1667, 0.3333, 0.0673], ["N", 0.3333, 0.6667, 0.0673], ["N", 0.3333, 0.1667, 0.0673], ["N", 0.5, 0.5, 0.0673], ["N", 0.6667, 0.8333, 0.0673], ["N", 0.5, 0.0, 0.0673], ["N", 0.6667, 0.3333, 0.0673], ["N", 0.8333, 0.6667, 0.0673], ["N", 0.8333, 0.1667, 0.0673], ["Ga", 0.0, 0.5, 0.108], ["Ga", 0.1667, 0.8333, 0.108], ["Ga", 0.0, 0.0, 0.108], ["Ga", 0.1667, 0.3333, 0.108], ["Ga", 0.3333, 0.6667, 0.108], ["Ga", 0.3333, 0.1667, 0.108], ["Ga", 0.5, 0.5, 0.108], ["Ga", 0.6667, 0.8333, 0.108], ["Ga", 0.5, 0.0, 0.108], ["Ga", 0.6667, 0.3333, 0.108], ["Ga", 0.8333, 0.6667, 0.108], ["Ga", 0.8333, 0.1667, 0.108], ["N", 0.1667, 0.6667, 0.1213], ["N", 0.3333, 1.0, 0.1213], ["N", 0.1667, 0.1667, 0.1213], ["N", 0.3333, 0.5, 0.1213], ["N", 0.5, 0.8333, 0.1213], ["N", 0.5, 0.3333, 0.1213], ["N", 0.6667, 0.6667, 0.1213], ["N", 0.8333, 1.0, 0.1213], ["N", 0.6667, 0.1667, 0.1213], ["N", 0.8333, 0.5, 0.1213], ["N", 0.0, 0.8333, 0.1213], ["N", 1.0, 0.3333, 0.1213], ["Ga", 0.1667, 0.6667, 0.1619], ["Ga", 0.3333, 1.0, 0.1619], ["Ga", 0.1667, 0.1667, 0.1619], ["Ga", 0.3333, 0.5, 0.1619], ["Ga", 0.5, 0.8333, 0.1619], ["Ga", 0.5, 0.3333, 0.1619], ["Ga", 0.6667, 0.6667, 0.1619], ["Ga", 0.8333, 1.0, 0.1619], ["Ga", 0.6667, 0.1667, 0.1619], ["Ga", 0.8333, 0.5, 0.1619], ["Ga", 0.0, 0.8333, 0.1619], ["Ga", 1.0, 0.3333, 0.1619], ["N", 0.0, 0.5, 0.1752], ["N", 0.1667, 0.8333, 0.1752], ["N", 0.0, 0.0, 0.1752], ["N", 0.1667, 0.3333, 0.1752], ["N", 0.3333, 0.6667, 0.1752], ["N", 0.3333, 0.1667, 0.1752], ["N", 0.5, 0.5, 0.1752], ["N", 0.6667, 0.8333, 0.1752], ["N", 0.5, 0.0, 0.1752], ["N", 0.6667, 0.3333, 0.1752], ["N", 0.8333, 0.6667, 0.1752], ["N", 0.8333, 0.1667, 0.1752], ["Ga", 0.0, 0.5, 0.2159], ["Ga", 0.1667, 0.8333, 0.2159], ["Ga", 0.0, 0.0, 0.2159], ["Ga", 0.1667, 0.3333, 0.2159], ["Ga", 0.3333, 0.6667, 0.2159], ["Ga", 0.3333, 0.1667, 0.2159], ["Ga", 0.5, 0.5, 0.2159], ["Ga", 0.6667, 0.8333, 0.2159], ["Ga", 0.5, 0.0, 0.2159], ["Ga", 0.6667, 0.3333, 0.2159], ["Ga", 0.8333, 0.6667, 0.2159], ["Ga", 0.8333, 0.1667, 0.2159], ["N", 0.1667, 0.6667, 0.2292], ["N", 0.3333, 1.0, 0.2292], ["N", 0.1667, 0.1667, 0.2292], ["N", 0.3333, 0.5, 0.2292], ["N", 0.5, 0.8333, 0.2292], ["N", 0.5, 0.3333, 0.2292], ["N", 0.6667, 0.6667, 0.2292], ["N", 0.8333, 1.0, 0.2292], ["N", 0.6667, 0.1667, 0.2292], ["N", 0.8333, 0.5, 0.2292], ["N", 0.0, 0.8333, 0.2292], ["N", 1.0, 0.3333, 0.2292], ["H", 0.3333, 1.0, 0.2504], ["H", 0.1667, 0.1667, 0.2504], ["H", 0.3333, 0.5, 0.2504], ["H", 0.5, 0.8333, 0.2504], ["H", 0.6667, 0.6667, 0.2504], ["H", 0.6667, 0.1667, 0.2504], ["H", 0.8333, 0.5, 0.2504], ["H", 0.0, 0.8333, 0.2504], ["H", 1.0, 0.3333, 0.2504], ["Ge", 0.6588, 0.7665, 0.8157], ["Ge", 0.2517, 0.6377, 0.8823], ["O", 0.8175, 0.516, 0.6679], ["O", 0.9477, 0.4466, 0.6204], ["O", 0.5388, 0.6091, 0.9006], ["O", 0.1679, 0.6477, 0.6537], ["O", 0.8769, 0.6778, 0.7624], ["O", 0.4509, 0.9961, 0.6232], ["O", 0.6513, 0.8388, 0.9617], ["O", 0.3212, 0.5543, 0.8623], ["Ge", 0.3573, 0.2939, 0.8349], ["Ge", 0.159, 0.628, 0.9447], ["O", 0.6113, 0.7451, 0.8504], ["Ge", 0.9355, 0.9758, 0.9274], ["O", 0.2308, 0.3418, 0.7056], ["O", 0.5396, 0.0836, 0.7237], ["Ge", 0.6976, 0.0329, 0.9447], ["O", 0.3224, 0.6849, 0.9635], ["O", 0.9823, 0.9358, 0.7437], ["O", 0.2424, 0.1731, 0.858], ["O", 0.4648, 0.4245, 0.6685], ["Ge", 0.8162, 0.2631, 0.839], ["O", 0.9975, 0.9825, 0.9611], ["O", 0.7017, 0.4761, 0.8054], ["O", 0.1659, 0.9559, 0.7925], ["O", 0.7021, 0.6931, 0.6621], ["O", 0.8209, 0.7702, 0.8132], ["Ge", 0.1533, 0.7037, 0.7301], ["O", 0.2542, 0.2999, 0.8078], ["O", 0.8405, 0.1578, 0.9633], ["O", 0.8385, 0.6429, 0.9611], ["Ge", 0.8339, 0.5334, 0.7045], ["O", 0.3831, 0.8711, 0.6739], ["O", 0.6589, 0.9054, 0.7993], ["O", 0.2533, 0.6367, 0.7135], ["O", 0.1772, 0.8501, 0.6214], ["O", 0.1778, 0.3965, 0.7634], ["Ge", 0.353, 0.9625, 0.8742], ["O", 0.0003, 0.3724, 0.67], ["O", 0.9396, 0.8261, 0.9155], ["O", 0.7772, 0.1137, 0.8588], ["Ge", 0.3113, 0.8078, 0.64], ["O", 0.9937, 0.6465, 0.8134], ["O", 0.851, 0.1577, 0.622], ["O", 0.528, 0.6046, 0.8011], ["O", 0.9056, 0.1724, 0.7209], ["Ge", 0.0685, 0.5592, 0.8295], ["O", 0.8603, 0.6552, 0.6173], ["O", 0.2263, 0.6043, 0.8117], ["Ge", 0.2249, 0.1427, 0.8947], ["O", 0.2362, 0.1563, 0.753], ["O", 0.7226, 0.8688, 0.6211], ["O", 0.0349, 0.4866, 0.9635], ["Ge", 0.821, 0.778, 0.7379], ["O", 0.3429, 0.1913, 0.6184], ["O", 0.2781, 0.9221, 0.8402], ["O", 0.6228, 0.2806, 0.6223], ["O", 0.0604, 0.1053, 0.9049], ["Ge", 0.5331, 0.0084, 0.69], ["Ge", 0.9821, 0.735, 0.9393], ["Ge", 0.5843, 0.2577, 0.7284], ["O", 0.343, 0.2977, 0.912], ["O", 0.4778, 0.5802, 0.7189], ["Ge", 0.5278, 0.5866, 0.6519], ["O", 0.5165, 0.105, 0.8682], ["O", 0.252, 0.5877, 0.9168], ["O", 0.4742, 0.4849, 0.9602], ["Ge", 0.1415, 0.9715, 0.7571], ["O", 0.6697, 0.7521, 0.7566], ["O", 0.276, 0.0481, 0.6616], ["Ge", 0.5129, 0.6021, 0.7648], ["O", 0.6686, 0.1354, 0.9178], ["O", 0.9763, 0.3775, 0.8238], ["O", 0.4353, 0.6613, 0.6675], ["O", 0.0525, 0.651, 0.9192], ["O", 0.3597, 0.186, 0.9627], ["O", 0.4916, 0.4419, 0.8492], ["Ge", 0.8408, 0.6734, 0.6516], ["Ge", 0.1219, 0.948, 0.6436], ["O", 0.4407, 0.4209, 0.7601], ["O", 0.1879, 0.3195, 0.9604], ["Ge", 0.8495, 0.6439, 0.7981], ["Ge", 0.8648, 0.0142, 0.635], ["Ge", 0.8359, 0.034, 0.6982], ["O", 0.5374, 0.001, 0.9602], ["O", 0.7759, 0.8701, 0.7114], ["Ge", 0.0955, 0.477, 0.6411], ["O", 0.2032, 0.8777, 0.7355], ["O", 0.6995, 0.2102, 0.8102], ["Ge", 0.327, 0.0001, 0.8083], ["O", 0.4663, 0.296, 0.7143], ["O", 0.4377, 0.2046, 0.8138], ["Tb", 0.0684, 0.3807, 0.7136], ["O", 0.3759, 0.733, 0.6177], ["O", 0.9363, 0.0514, 0.6681], ["O", 0.5245, 0.8648, 0.7154], ["O", 0.1089, 0.5984, 0.76], ["Ge", 0.4429, 0.1438, 0.6393], ["O", 0.0092, 0.5899, 0.7101], ["O", 0.1847, 0.4154, 0.621], ["O", 0.7653, 0.6347, 0.7141], ["Ge", 0.6835, 0.1632, 0.8833], ["Ge", 0.3336, 0.3147, 0.9484], ["Tb", 0.4871, 0.6693, 0.9376], ["Ge", 0.6186, 0.3003, 0.7989], ["Ge", 0.4945, 0.5875, 0.8666], ["O", 0.768, 0.3349, 0.867], ["Ge", 0.2291, 0.5668, 0.7773], ["O", 0.7071, 0.0588, 0.6783], ["O", 0.4227, 0.9684, 0.7849], ["O", 0.514, 0.5667, 0.6171], ["Tb", 0.7797, 0.2849, 0.6522], ["O", 0.1382, 0.7894, 0.9617], ["O", 0.5507, 0.1624, 0.6696], ["Ge", 0.406, 0.4054, 0.7028], ["O", 0.3666, 0.8196, 0.8849], ["O", 0.754, 0.3564, 0.7138], ["O", 0.5978, 0.2654, 0.764], ["O", 0.101, 0.6052, 0.8641], ["Ge", 0.4285, 0.6961, 0.7025], ["O", 0.0195, 0.0031, 0.621], ["O", 0.2548, 0.0005, 0.8971], ["O", 0.3994, 0.6795, 0.7635], ["Ge", 0.27, 0.3044, 0.7717], ["O", 0.9934, 0.8185, 0.665], ["O", 0.7817, 0.9763, 0.9191], ["Tb", 0.5657, 0.9286, 0.7638]]}, "structure_after_r2scan": {"lattice_angstrom": [[9.567, 5.524, 0.0], [-9.567, 5.524, 0.0], [0.0, 0.0, 48.116]], "sites_fractional": [["Ga", 0.9888, 0.4952, 0.5832], ["Ga", 0.1664, 0.8341, 0.5819], ["Ga", 0.0073, 0.0038, 0.5806], ["Ga", 0.1678, 0.3462, 0.5852], ["Ga", 0.3371, 0.6711, 0.5822], ["Ga", 0.3348, 0.1728, 0.5813], ["Ga", 0.5007, 0.506, 0.5824], ["Ga", 0.6717, 0.8383, 0.5838], ["Ga", 0.4952, 0.9979, 0.5843], ["Ga", 0.6581, 0.3287, 0.5849], ["Ga", 0.8313, 0.6664, 0.5811], ["Ga", 0.8356, 0.1684, 0.5828], ["N", 0.1618, 0.6638, 0.5708], ["N", 0.3325, 0.0015, 0.5691], ["N", 0.1683, 0.177, 0.5703], ["N", 0.334, 0.5043, 0.5693], ["N", 0.5065, 0.84, 0.5696], ["N", 0.5017, 0.3393, 0.5694], ["N", 0.6684, 0.6723, 0.5693], ["N", 0.8393, 0.004, 0.5696], ["N", 0.665, 0.1645, 0.5712], ["N", 0.8245, 0.4943, 0.5696], ["N", 0.0019, 0.8351, 0.569], ["N", 0.9988, 0.3344, 0.5695], ["Ga", 0.1657, 0.6657, 0.5295], ["Ga", 0.3338, 0.0001, 0.5289], ["Ga", 0.1673, 0.1694, 0.5293], ["Ga", 0.3331, 0.5001, 0.5291], ["Ga", 0.5016, 0.835, 0.5293], ["Ga", 0.5013, 0.3349, 0.5291], ["Ga", 0.6666, 0.6677, 0.529], ["Ga", 0.8335, 0.0004, 0.529], ["Ga", 0.6662, 0.1662, 0.5299], ["Ga", 0.8317, 0.4981, 0.5292], ["Ga", 0.0005, 0.8335, 0.5285], ["Ga", 0.0004, 0.3333, 0.5293], ["N", 0.0, 0.5, 0.5158], ["N", 0.1667, 0.8333, 0.5158], ["N", 0.0, 0.0, 0.5158], ["N", 0.1667, 0.3333, 0.5158], ["N", 0.3333, 0.6667, 0.5158], ["N", 0.3333, 0.1667, 0.5158], ["N", 0.5, 0.5, 0.5158], ["N", 0.6667, 0.8333, 0.5158], ["N", 0.5, 0.0, 0.5158], ["N", 0.6667, 0.3333, 0.5158], ["N", 0.8333, 0.6667, 0.5158], ["N", 0.8333, 0.1667, 0.5158], ["Ga", 0.0, 0.5, 0.4752], ["Ga", 0.1667, 0.8333, 0.4752], ["Ga", 0.0, 0.0, 0.4752], ["Ga", 0.1667, 0.3333, 0.4752], ["Ga", 0.3333, 0.6667, 0.4752], ["Ga", 0.3333, 0.1667, 0.4752], ["Ga", 0.5, 0.5, 0.4752], ["Ga", 0.6667, 0.8333, 0.4752], ["Ga", 0.5, 0.0, 0.4752], ["Ga", 0.6667, 0.3333, 0.4752], ["Ga", 0.8333, 0.6667, 0.4752], ["Ga", 0.8333, 0.1667, 0.4752], ["N", 0.1667, 0.6667, 0.4619], ["N", 0.3333, 1.0, 0.4619], ["N", 0.1667, 0.1667, 0.4619], ["N", 0.3333, 0.5, 0.4619], ["N", 0.5, 0.8333, 0.4619], ["N", 0.5, 0.3333, 0.4619], ["N", 0.6667, 0.6667, 0.4619], ["N", 0.8333, 1.0, 0.4619], ["N", 0.6667, 0.1667, 0.4619], ["N", 0.8333, 0.5, 0.4619], ["N", 0.0, 0.8333, 0.4619], ["N", 1.0, 0.3333, 0.4619], ["Ga", 0.1667, 0.6667, 0.4212], ["Ga", 0.3333, 1.0, 0.4212], ["Ga", 0.1667, 0.1667, 0.4212], ["Ga", 0.3333, 0.5, 0.4212], ["Ga", 0.5, 0.8333, 0.4212], ["Ga", 0.5, 0.3333, 0.4212], ["Ga", 0.6667, 0.6667, 0.4212], ["Ga", 0.8333, 1.0, 0.4212], ["Ga", 0.6667, 0.1667, 0.4212], ["Ga", 0.8333, 0.5, 0.4212], ["Ga", 0.0, 0.8333, 0.4212], ["Ga", 1.0, 0.3333, 0.4212], ["N", 0.0, 0.5, 0.4079], ["N", 0.1667, 0.8333, 0.4079], ["N", 0.0, 0.0, 0.4079], ["N", 0.1667, 0.3333, 0.4079], ["N", 0.3333, 0.6667, 0.4079], ["N", 0.3333, 0.1667, 0.4079], ["N", 0.5, 0.5, 0.4079], ["N", 0.6667, 0.8333, 0.4079], ["N", 0.5, 0.0, 0.4079], ["N", 0.6667, 0.3333, 0.4079], ["N", 0.8333, 0.6667, 0.4079], ["N", 0.8333, 0.1667, 0.4079], ["Ga", 0.0, 0.5, 0.3672], ["Ga", 0.1667, 0.8333, 0.3672], ["Ga", 0.0, 0.0, 0.3672], ["Ga", 0.1667, 0.3333, 0.3672], ["Ga", 0.3333, 0.6667, 0.3672], ["Ga", 0.3333, 0.1667, 0.3672], ["Ga", 0.5, 0.5, 0.3672], ["Ga", 0.6667, 0.8333, 0.3672], ["Ga", 0.5, 0.0, 0.3672], ["Ga", 0.6667, 0.3333, 0.3672], ["Ga", 0.8333, 0.6667, 0.3672], ["Ga", 0.8333, 0.1667, 0.3672], ["N", 0.1667, 0.6667, 0.3539], ["N", 0.3333, 1.0, 0.3539], ["N", 0.1667, 0.1667, 0.3539], ["N", 0.3333, 0.5, 0.3539], ["N", 0.5, 0.8333, 0.3539], ["N", 0.5, 0.3333, 0.3539], ["N", 0.6667, 0.6667, 0.3539], ["N", 0.8333, 1.0, 0.3539], ["N", 0.6667, 0.1667, 0.3539], ["N", 0.8333, 0.5, 0.3539], ["N", 0.0, 0.8333, 0.3539], ["N", 1.0, 0.3333, 0.3539], ["H", 0.3333, 1.0, 0.3327], ["H", 0.1667, 0.1667, 0.3327], ["H", 0.3333, 0.5, 0.3327], ["H", 0.5, 0.8333, 0.3327], ["H", 0.6667, 0.6667, 0.3327], ["H", 0.6667, 0.1667, 0.3327], ["H", 0.8333, 0.5, 0.3327], ["H", 0.0, 0.8333, 0.3327], ["H", 1.0, 0.3333, 0.3327], ["Ga", 0.0029, 0.4955, 0.0006], ["Ga", 0.1626, 0.8285, 0.9999], ["Ga", 0.997, 0.9988, 0.9989], ["Ga", 0.1659, 0.3302, 0.9984], ["Ga", 0.3296, 0.6676, 0.002], ["Ga", 0.331, 0.1603, 0.0001], ["Ga", 0.4978, 0.4978, 1.0], ["Ga", 0.6657, 0.8334, 1.0], ["Ga", 0.5026, 0.9951, 0.9976], ["Ga", 0.6665, 0.331, 0.0062], ["Ga", 0.8353, 0.6656, 0.9987], ["Ga", 0.8358, 0.1653, 0.0005], ["N", 0.1634, 0.6653, 0.0148], ["N", 0.3346, 0.9949, 0.0118], ["N", 0.1656, 0.1632, 0.0131], ["N", 0.3322, 0.499, 0.0132], ["N", 0.4992, 0.8315, 0.0142], ["N", 0.4994, 0.3323, 0.0136], ["N", 0.6665, 0.6636, 0.0121], ["N", 0.8322, 0.9967, 0.0139], ["N", 0.666, 0.1642, 0.0135], ["N", 0.8349, 0.498, 0.0132], ["N", 0.9987, 0.8326, 0.0131], ["N", 0.002, 0.3292, 0.0138], ["Ga", 0.1665, 0.667, 0.0545], ["Ga", 0.3338, 0.9987, 0.053], ["Ga", 0.1656, 0.1661, 0.0534], ["Ga", 0.3324, 0.4995, 0.0536], ["Ga", 0.5002, 0.8335, 0.054], ["Ga", 0.4985, 0.3334, 0.0545], ["Ga", 0.6669, 0.6668, 0.0532], ["Ga", 0.8337, 0.9992, 0.0538], ["Ga", 0.6664, 0.1644, 0.0543], ["Ga", 0.8353, 0.5016, 0.0542], ["Ga", 0.0001, 0.8339, 0.0534], ["Ga", 0.0009, 0.3326, 0.0538], ["N", 0.0, 0.5, 0.0673], ["N", 0.1667, 0.8333, 0.0673], ["N", 0.0, 0.0, 0.0673], ["N", 0.1667, 0.3333, 0.0673], ["N", 0.3333, 0.6667, 0.0673], ["N", 0.3333, 0.1667, 0.0673], ["N", 0.5, 0.5, 0.0673], ["N", 0.6667, 0.8333, 0.0673], ["N", 0.5, 0.0, 0.0673], ["N", 0.6667, 0.3333, 0.0673], ["N", 0.8333, 0.6667, 0.0673], ["N", 0.8333, 0.1667, 0.0673], ["Ga", 0.0, 0.5, 0.108], ["Ga", 0.1667, 0.8333, 0.108], ["Ga", 0.0, 0.0, 0.108], ["Ga", 0.1667, 0.3333, 0.108], ["Ga", 0.3333, 0.6667, 0.108], ["Ga", 0.3333, 0.1667, 0.108], ["Ga", 0.5, 0.5, 0.108], ["Ga", 0.6667, 0.8333, 0.108], ["Ga", 0.5, 0.0, 0.108], ["Ga", 0.6667, 0.3333, 0.108], ["Ga", 0.8333, 0.6667, 0.108], ["Ga", 0.8333, 0.1667, 0.108], ["N", 0.1667, 0.6667, 0.1213], ["N", 0.3333, 1.0, 0.1213], ["N", 0.1667, 0.1667, 0.1213], ["N", 0.3333, 0.5, 0.1213], ["N", 0.5, 0.8333, 0.1213], ["N", 0.5, 0.3333, 0.1213], ["N", 0.6667, 0.6667, 0.1213], ["N", 0.8333, 1.0, 0.1213], ["N", 0.6667, 0.1667, 0.1213], ["N", 0.8333, 0.5, 0.1213], ["N", 0.0, 0.8333, 0.1213], ["N", 1.0, 0.3333, 0.1213], ["Ga", 0.1667, 0.6667, 0.1619], ["Ga", 0.3333, 1.0, 0.1619], ["Ga", 0.1667, 0.1667, 0.1619], ["Ga", 0.3333, 0.5, 0.1619], ["Ga", 0.5, 0.8333, 0.1619], ["Ga", 0.5, 0.3333, 0.1619], ["Ga", 0.6667, 0.6667, 0.1619], ["Ga", 0.8333, 1.0, 0.1619], ["Ga", 0.6667, 0.1667, 0.1619], ["Ga", 0.8333, 0.5, 0.1619], ["Ga", 0.0, 0.8333, 0.1619], ["Ga", 1.0, 0.3333, 0.1619], ["N", 0.0, 0.5, 0.1752], ["N", 0.1667, 0.8333, 0.1752], ["N", 0.0, 0.0, 0.1752], ["N", 0.1667, 0.3333, 0.1752], ["N", 0.3333, 0.6667, 0.1752], ["N", 0.3333, 0.1667, 0.1752], ["N", 0.5, 0.5, 0.1752], ["N", 0.6667, 0.8333, 0.1752], ["N", 0.5, 0.0, 0.1752], ["N", 0.6667, 0.3333, 0.1752], ["N", 0.8333, 0.6667, 0.1752], ["N", 0.8333, 0.1667, 0.1752], ["Ga", 0.0, 0.5, 0.2159], ["Ga", 0.1667, 0.8333, 0.2159], ["Ga", 0.0, 0.0, 0.2159], ["Ga", 0.1667, 0.3333, 0.2159], ["Ga", 0.3333, 0.6667, 0.2159], ["Ga", 0.3333, 0.1667, 0.2159], ["Ga", 0.5, 0.5, 0.2159], ["Ga", 0.6667, 0.8333, 0.2159], ["Ga", 0.5, 0.0, 0.2159], ["Ga", 0.6667, 0.3333, 0.2159], ["Ga", 0.8333, 0.6667, 0.2159], ["Ga", 0.8333, 0.1667, 0.2159], ["N", 0.1667, 0.6667, 0.2292], ["N", 0.3333, 1.0, 0.2292], ["N", 0.1667, 0.1667, 0.2292], ["N", 0.3333, 0.5, 0.2292], ["N", 0.5, 0.8333, 0.2292], ["N", 0.5, 0.3333, 0.2292], ["N", 0.6667, 0.6667, 0.2292], ["N", 0.8333, 1.0, 0.2292], ["N", 0.6667, 0.1667, 0.2292], ["N", 0.8333, 0.5, 0.2292], ["N", 0.0, 0.8333, 0.2292], ["N", 1.0, 0.3333, 0.2292], ["H", 0.3333, 1.0, 0.2504], ["H", 0.1667, 0.1667, 0.2504], ["H", 0.3333, 0.5, 0.2504], ["H", 0.5, 0.8333, 0.2504], ["H", 0.6667, 0.6667, 0.2504], ["H", 0.6667, 0.1667, 0.2504], ["H", 0.8333, 0.5, 0.2504], ["H", 0.0, 0.8333, 0.2504], ["H", 1.0, 0.3333, 0.2504], ["Ge", 0.6566, 0.766, 0.8175], ["Ge", 0.2398, 0.628, 0.8831], ["O", 0.8241, 0.5196, 0.6678], ["O", 0.9458, 0.4424, 0.6205], ["O", 0.5343, 0.6042, 0.901], ["O", 0.1667, 0.6419, 0.6541], ["O", 0.8461, 0.656, 0.7641], ["O", 0.4493, 0.9886, 0.6234], ["O", 0.6508, 0.8381, 0.9621], ["O", 0.3123, 0.5471, 0.8631], ["Ge", 0.3509, 0.2919, 0.8354], ["Ge", 0.1553, 0.6241, 0.9451], ["O", 0.6003, 0.7435, 0.8516], ["Ge", 0.9342, 0.9748, 0.9277], ["O", 0.2259, 0.3392, 0.705], ["O", 0.5344, 0.0792, 0.7244], ["Ge", 0.6959, 0.0296, 0.9449], ["O", 0.3191, 0.6822, 0.9638], ["O", 0.9641, 0.9238, 0.7491], ["O", 0.2395, 0.1686, 0.8585], ["O", 0.4799, 0.4236, 0.6721], ["Ge", 0.8056, 0.2507, 0.8382], ["O", 0.9973, 0.9824, 0.9612], ["O", 0.6943, 0.4646, 0.8097], ["O", 0.1647, 0.9531, 0.7926], ["O", 0.7038, 0.693, 0.6619], ["O", 0.8147, 0.7626, 0.8158], ["Ge", 0.1502, 0.7069, 0.7305], ["O", 0.2433, 0.2968, 0.809], ["O", 0.839, 0.1551, 0.9633], ["O", 0.8384, 0.6459, 0.9612], ["Ge", 0.8296, 0.529, 0.7044], ["O", 0.3835, 0.8619, 0.6741], ["O", 0.6617, 0.9063, 0.8009], ["O", 0.2495, 0.6374, 0.7144], ["O", 0.1755, 0.8449, 0.6217], ["O", 0.1697, 0.4018, 0.7641], ["Ge", 0.3453, 0.9558, 0.8746], ["O", 0.9974, 0.3694, 0.6704], ["O", 0.9414, 0.8274, 0.9155], ["O", 0.7685, 0.1024, 0.8581], ["Ge", 0.3107, 0.8014, 0.64], ["O", 0.9842, 0.6392, 0.8142], ["O", 0.8473, 0.154, 0.6224], ["O", 0.5291, 0.6049, 0.8019], ["O", 0.9003, 0.1659, 0.7214], ["Ge", 0.0561, 0.549, 0.8302], ["O", 0.8639, 0.657, 0.6173], ["O", 0.2173, 0.5977, 0.8134], ["Ge", 0.2225, 0.141, 0.8952], ["O", 0.2125, 0.1548, 0.7542], ["O", 0.7179, 0.8655, 0.6214], ["O", 0.0299, 0.4847, 0.964], ["Ge", 0.81, 0.7685, 0.7393], ["O", 0.3317, 0.174, 0.6188], ["O", 0.2719, 0.9162, 0.8405], ["O", 0.6172, 0.2748, 0.6227], ["O", 0.0597, 0.1074, 0.9057], ["Ge", 0.5293, 0.003, 0.6906], ["Ge", 0.9822, 0.7353, 0.9395], ["Ge", 0.5761, 0.2529, 0.7283], ["O", 0.3419, 0.2962, 0.9121], ["O", 0.4671, 0.5744, 0.7208], ["Ge", 0.5292, 0.5779, 0.6532], ["O", 0.51, 0.0956, 0.8685], ["O", 0.2441, 0.5785, 0.9174], ["O", 0.4748, 0.4832, 0.9605], ["Ge", 0.132, 0.9708, 0.7579], ["O", 0.6595, 0.7516, 0.7564], ["O", 0.2759, 0.0405, 0.6625], ["Ge", 0.506, 0.6005, 0.7659], ["O", 0.6668, 0.131, 0.9177], ["O", 0.9657, 0.3685, 0.8232], ["O", 0.4315, 0.6478, 0.6685], ["O", 0.0509, 0.6494, 0.9194], ["O", 0.3545, 0.1823, 0.9627], ["O", 0.4853, 0.4391, 0.8498], ["Ge", 0.844, 0.6754, 0.6514], ["Ge", 0.1238, 0.9474, 0.6435], ["O", 0.4295, 0.418, 0.7622], ["O", 0.1899, 0.3238, 0.9607], ["Ge", 0.8353, 0.6326, 0.8001], ["Ge", 0.8618, 0.0104, 0.635], ["Ge", 0.8316, 0.0277, 0.6986], ["O", 0.5368, 0.9997, 0.9607], ["O", 0.778, 0.8649, 0.7114], ["Ge", 0.093, 0.4712, 0.6412], ["O", 0.1873, 0.8791, 0.7339], ["O", 0.6882, 0.198, 0.8093], ["Ge", 0.3241, 0.9971, 0.8088], ["O", 0.4431, 0.2789, 0.718], ["O", 0.4302, 0.2013, 0.8136], ["Tb", 0.0623, 0.3764, 0.7138], ["O", 0.3723, 0.7209, 0.6182], ["O", 0.9312, 0.0469, 0.6682], ["O", 0.5228, 0.8608, 0.7159], ["O", 0.1179, 0.6258, 0.7629], ["Ge", 0.4399, 0.1361, 0.6395], ["O", 0.9992, 0.5748, 0.7139], ["O", 0.1782, 0.4022, 0.6221], ["O", 0.7612, 0.6293, 0.7146], ["Ge", 0.678, 0.1543, 0.8831], ["Ge", 0.3326, 0.3137, 0.9486], ["Tb", 0.4848, 0.6664, 0.9385], ["Ge", 0.6113, 0.294, 0.799], ["Ge", 0.4863, 0.5833, 0.8674], ["O", 0.7604, 0.3242, 0.8662], ["Ge", 0.225, 0.5729, 0.7785], ["O", 0.7034, 0.0547, 0.6792], ["O", 0.4237, 0.9714, 0.7852], ["O", 0.5086, 0.5363, 0.6192], ["Tb", 0.7757, 0.2806, 0.6529], ["O", 0.1369, 0.7878, 0.9619], ["O", 0.5457, 0.1552, 0.6702], ["Ge", 0.4007, 0.3997, 0.7045], ["O", 0.3535, 0.8104, 0.8856], ["O", 0.7398, 0.3488, 0.7112], ["O", 0.6114, 0.2835, 0.7632], ["O", 0.0874, 0.5909, 0.865], ["Ge", 0.4238, 0.6922, 0.7029], ["O", 0.0172, 0.9998, 0.6213], ["O", 0.2513, 0.9982, 0.8978], ["O", 0.3966, 0.6818, 0.7657], ["Ge", 0.257, 0.3048, 0.7731], ["O", 0.9952, 0.8196, 0.6652], ["O", 0.7795, 0.9725, 0.9192], ["Tb", 0.5698, 0.9301, 0.7649]]}, "definitions": "The barrier for holes is the channel's valence edge less the insulator's, and that for electrons is the insulator's conduction edge less the channel's. By our own rule, the glass's valence edge passes over one filled level for every 20 anions, which in oxides usually puts it 0.2 to 0.7 eV under the highest, and with nitrogen can put it further. Its conduction edge passes over up to as many empty levels that are spread over fewer than ten atoms.", "run_times": ["r²SCAN and HSE06 on the channel's crystal in our DFT code (4 atoms): 11 s on 16 vCPUs (Intel Xeon).", "melt, quench and vibrations of the glass with PET-MAD, 6 runs (112 atoms): 1,590 to 2,418 s each on 4 vCPUs (AMD EPYC, Intel Xeon).", "r²SCAN relaxation of the glass in our DFT code, 6 runs (112 atoms): 194 to 438 s each on 16 vCPUs (AMD EPYC, Intel Xeon).", "levels of the glass in our DFT code, once with HSE06 and twice with dielectric-dependent PBE0, 6 runs (112 atoms): 429 to 1,255 s each on 16 vCPUs (AMD EPYC, Intel Xeon).", "melt and quench of the insulator on the channel with PET-MAD, 10 runs (295 atoms): 761 to 1,491 s each on 16 vCPUs (AMD EPYC, Intel Xeon).", "r²SCAN relaxation of the stack in our DFT code, 10 runs (385 atoms): 508 to 1,031 s each on 16 vCPUs (AMD EPYC, Intel Xeon)."]}